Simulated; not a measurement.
{"material": "amorphous Hf₆₅Al₃₅ oxide", "family": "amorphous high-κ oxides", "design": {"base": "Hf", "second": "Al", "second_percent": 35, "third": null, "third_percent": 0, "fourth": null, "fourth_percent": 0, "nitrogen": 0}, "nominal_atomic_percent": {"Al": 12.39, "Hf": 23.01, "O": 64.6}, "method": "One cell of this glass, which learned potentials quenched from the melt and DFT then relaxed. One cell's values scatter about the glass's. Springs kept the hot anions from pairing. So fast a quench leaves more disorder than a real glass has, and the composition may really crystallise or unmix. VASP then calculated the cells in r²SCAN+rVV10 at one k-point, without spin. A learned potential proposes how the ions follow a strain or a field, and directions in which it slides are pinned. That can leave one cell's modulus a fifth too high. The moduli are Voigt's averages, an upper bound. Neighbours are counted within 1.32 times the cation's usual distance to its three nearest anions, and their means are over the cations. The mean bond length averages each kind of bond's median. The formation energy is from the elements' crystals and molecules, with no correction. The electrons' responses are plain r²SCAN's. The spectrum is of independent electrons on a finer mesh, with the empty bands raised by HSE06's shift. Tauc's line is fitted where α is 30,000 to 200,000 per cm, and no gap is given where it ends well below the cells' lowest transitions. The index is at 633 nm, from ε∞ in a finite field, with that spectrum's dispersion.", "check_against_measurements": {"summary": "Against measurements on dense films and bulk glasses of oxides and oxynitrides, this method's mean error, and its root-mean-square error in a change, were: density 1% low and 5% (45 cases); Young's modulus 18% low and 21% (29 cases); index 1% high and 3% (34 cases); dielectric constant κ 3% low and 37% (76 cases); Tauc gap 13% low and 23% (31 cases, and 1 with no value). Over amorphous materials of all sorts, they were 1% high and 2% for 50 bond lengths, and 1% high and 13% for 53 coordination numbers. No formation energy or thermal conductivity was compared.", "properties": {"density": {"bar": "met", "least_change_taken_as_resolved": "12%"}, "Young's modulus": {"bar": "missed, with an error in a change of 21% (23% among films), against a bar of 11% and 64% for predicting no change", "least_change_taken_as_resolved": "26%"}, "refractive index": {"bar": "missed, with an error in a change of 4.1% among films, against a bar of 3.5% and 19% for predicting no change", "least_change_taken_as_resolved": "7%"}, "dielectric constant κ": {"bar": "missed, with an error in a change of 37% (45% among films), against a bar of 15% and 90% for predicting no change", "least_change_taken_as_resolved": "57%"}, "Tauc gap": {"bar": "missed, with an error in a change of 23%, against a bar of 9% and 39% for predicting no change", "least_change_taken_as_resolved": "26%"}, "mean bond length": {"bar": "missed, with an error in a change of 2.7% among films, against a bar of 2% and 22% for predicting no change", "least_change_taken_as_resolved": "4%"}, "mean coordination number": {"bar": "missed, with an error in a change of 13% (15% among films), against a bar of 10% and 69% for predicting no change", "least_change_taken_as_resolved": "17%"}}}, "atoms_in_the_cell": {"Al": 12, "Hf": 23, "O": 64}, "density_g_per_cm3": 7.816, "youngs_modulus_gpa": 169.87, "mean_coordination": 5.829, "mean_bond_length_angstrom": 2.02, "formation_energy_ev_per_atom": -3.573, "bulk_modulus_gpa": 121.495, "shear_modulus_gpa": 67.038, "failures": [], "structure_from_the_learned_potential": {"cubic_cell_side_angstrom": 10.522, "positions_angstrom": {"Al": [[4.835, 6.893, 5.066], [1.658, 7.537, 4.198], [9.7, 4.501, 8.03], [8.246, 1.443, 8.39], [2.476, 2.245, 1.296], [6.384, 5.778, 2.303], [5.612, 8.925, 2.511], [2.776, 2.143, 5.681], [9.952, 2.624, 10.312], [5.332, 2.762, 0.575], [0.254, 0.183, 8.881], [7.594, 1.406, 5.476]], "Hf": [[3.011, 9.297, 6.656], [2.232, 9.638, 2.252], [7.885, 0.237, 1.158], [5.283, 1.864, 8.118], [8.931, 7.222, 7.328], [0.115, 10.35, 5.898], [7.823, 8.894, 4.657], [2.02, 3.339, 8.698], [0.229, 1.938, 3.363], [9.277, 5.368, 4.314], [7.44, 4.628, 10.01], [4.198, 10.028, 10.12], [7.75, 3.084, 2.541], [0.954, 4.912, 0.914], [6.268, 9.263, 7.543], [9.584, 7.346, 1.771], [3.525, 6.712, 1.64], [1.331, 7.57, 9.445], [4.528, 6.504, 8.029], [1.713, 5.498, 6.35], [3.611, 3.937, 3.525], [5.127, 0.77, 4.224], [6.845, 7.797, 10.362]], "O": [[0.431, 6.801, 7.767], [4.802, 5.652, 3.366], [9.559, 8.599, 5.915], [8.404, 8.785, 0.907], [8.968, 1.39, 2.335], [8.601, 5.736, 8.792], [6.431, 10.46, 5.687], [3.082, 8.559, 0.595], [4.771, 8.253, 6.512], [5.91, 9.617, 0.704], [7.456, 4.961, 3.444], [7.728, 6.271, 0.974], [2.441, 6.175, 0.041], [6.76, 0.433, 8.671], [6.777, 2.06, 4.075], [5.25, 5.779, 6.389], [2.146, 2.475, 3.098], [8.644, 7.359, 3.632], [7.154, 2.16, 6.983], [5.984, 3.301, 9.394], [4.556, 1.491, 10.014], [0.275, 4.246, 9.622], [5.883, 8.001, 4.066], [2.991, 6.848, 5.391], [0.665, 3.958, 7.201], [0.499, 9.28, 9.85], [2.468, 3.997, 5.246], [1.053, 1.585, 5.338], [9.044, 5.381, 6.36], [5.266, 8.38, 9.13], [3.369, 2.406, 7.421], [0.779, 8.053, 2.59], [4.268, 10.128, 2.831], [4.37, 2.533, 4.78], [0.724, 0.078, 3.028], [9.512, 0.465, 7.594], [7.242, 7.893, 6.315], [9.363, 3.35, 4.011], [1.407, 10.221, 7.523], [1.605, 9.057, 5.165], [5.945, 6.044, 9.465], [9.027, 0.994, 10.099], [2.906, 7.921, 8.223], [0.576, 6.261, 4.815], [3.587, 0.392, 5.511], [5.517, 7.289, 1.56], [10.513, 6.625, 0.166], [2.957, 5.18, 8.004], [2.402, 5.193, 2.404], [2.635, 3.536, 0.045], [10.15, 5.447, 2.407], [4.348, 10.424, 8.033], [8.767, 3.134, 8.761], [7.847, 8.385, 8.685], [2.627, 0.517, 0.822], [6.156, 4.288, 1.285], [6.995, 9.971, 3.022], [0.566, 2.743, 1.304], [3.119, 7.908, 3.139], [8.922, 0.404, 4.917], [6.626, 1.774, 1.292], [8.683, 3.603, 0.756], [0.825, 1.789, 9.287], [4.178, 2.734, 1.922]]}}, "structure_relaxed_by_dft": {"cubic_cell_side_angstrom": 10.502, "positions_angstrom": {"Al": [[4.835, 6.896, 5.074], [1.658, 7.519, 4.186], [9.677, 4.501, 8.011], [8.228, 1.441, 8.37], [2.47, 2.234, 1.305], [6.367, 5.771, 2.283], [5.594, 8.912, 2.504], [2.772, 2.137, 5.67], [9.944, 2.62, 10.289], [5.302, 2.754, 0.561], [0.244, 0.179, 8.892], [7.587, 1.423, 5.45]], "Hf": [[3.002, 9.274, 6.645], [2.222, 9.612, 2.238], [7.863, 0.242, 1.148], [5.268, 1.859, 8.085], [8.917, 7.215, 7.317], [0.117, 10.328, 5.899], [7.811, 8.884, 4.643], [2.025, 3.347, 8.685], [0.211, 1.923, 3.365], [9.245, 5.363, 4.3], [7.423, 4.609, 9.98], [4.181, 9.996, 10.089], [7.727, 3.088, 2.521], [0.941, 4.893, 0.926], [6.268, 9.254, 7.526], [9.562, 7.332, 1.759], [3.523, 6.681, 1.65], [1.352, 7.56, 9.461], [4.53, 6.495, 8.016], [1.69, 5.501, 6.346], [3.583, 3.928, 3.533], [5.118, 0.775, 4.206], [6.84, 7.787, 10.34]], "O": [[0.443, 6.807, 7.762], [4.785, 5.635, 3.325], [9.541, 8.582, 5.882], [8.387, 8.773, 0.902], [8.947, 1.389, 2.321], [8.584, 5.738, 8.782], [6.434, 10.443, 5.674], [3.066, 8.519, 0.582], [4.769, 8.229, 6.507], [5.891, 9.601, 0.7], [7.43, 4.96, 3.428], [7.711, 6.255, 0.971], [2.438, 6.14, 0.049], [6.75, 0.432, 8.665], [6.762, 2.058, 4.048], [5.265, 5.762, 6.377], [2.137, 2.469, 3.102], [8.616, 7.346, 3.614], [7.133, 2.149, 6.967], [5.957, 3.292, 9.365], [4.55, 1.473, 9.984], [0.277, 4.239, 9.599], [5.867, 7.993, 4.062], [2.99, 6.837, 5.388], [0.661, 3.952, 7.189], [0.511, 9.269, 9.882], [2.453, 3.986, 5.251], [1.056, 1.574, 5.33], [9.038, 5.369, 6.358], [5.263, 8.365, 9.11], [3.35, 2.393, 7.408], [0.785, 8.02, 2.577], [4.251, 10.107, 2.82], [4.37, 2.533, 4.785], [0.713, 0.067, 3.018], [9.493, 0.452, 7.587], [7.236, 7.88, 6.301], [9.337, 3.347, 4.006], [1.398, 10.178, 7.532], [1.602, 9.037, 5.156], [5.936, 6.032, 9.451], [9.027, 0.989, 10.071], [2.916, 7.914, 8.226], [0.568, 6.254, 4.802], [3.586, 0.386, 5.494], [5.513, 7.289, 1.557], [10.493, 6.603, 0.164], [2.948, 5.18, 7.994], [2.37, 5.189, 2.426], [2.641, 3.527, 0.062], [10.114, 5.434, 2.41], [4.349, 10.404, 8.002], [8.741, 3.134, 8.741], [7.843, 8.378, 8.667], [2.624, 0.511, 0.815], [6.147, 4.278, 1.267], [6.981, 9.958, 3.011], [0.564, 2.727, 1.307], [3.119, 7.894, 3.134], [8.925, 0.432, 4.897], [6.617, 1.78, 1.257], [8.688, 3.606, 0.751], [0.832, 1.789, 9.269], [4.178, 2.717, 1.935]]}}, "run_times": ["melt and quench on the learned potential PET-MAD-S 1.6 (with VASP's single points, to correct its pressure), 6 runs (96 to 99 atoms): 6,491 to 7,224 s each on 4 vCPUs (AMD EPYC).", "r²SCAN+rVV10 relaxation in VASP, 6 runs (96 to 99 atoms): 255 to 1,175 s each on 16 vCPUs (AMD EPYC, Intel Xeon).", "r²SCAN response to a field in VASP, 4 runs (96 to 99 atoms): 770 to 1,406 s each on 16 vCPUs (AMD EPYC, Intel Xeon).", "r²SCAN+rVV10 force constants in VASP, 4 runs (96 to 99 atoms): 452 to 2,033 s each on 16 vCPUs (AMD EPYC, Intel Xeon).", "r²SCAN+rVV10 elastic constants in VASP, 6 runs (96 to 99 atoms): 644 to 1,374 s each on 16 vCPUs (AMD EPYC, Intel Xeon).", "HSE06 levels in VASP, 4 runs (96 to 99 atoms): 115 to 217 s each on 16 vCPUs (AMD EPYC, Intel Xeon).", "r²SCAN optical spectrum in VASP, 4 runs (96 to 99 atoms): 685 to 769 s each on 16 vCPUs (AMD EPYC, Intel Xeon)."]}